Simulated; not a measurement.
{"title": "Li dissolved in NiAl", "series": ["Guests in NiAl, on the Al site", "Guests in NiAl, on the Ni site", "Li in intermetallic compounds, on a host atom's site"], "method": "Plane-wave PAW DFT in our DFT code, in a neutral periodic cell of the ideal crystal, of fixed size, at 0 K, with no zero-point energy or spin–orbit coupling. The learned potential PET-OMat-S 1.0 proposed starting structures, and gives none of the values. r²SCAN relaxed them with quicker settings: a 2×2×2 k-mesh, a smearing of 0.2 eV, coarser grids, larger cores for a host's late metals, and plane waves that fade out around 390 eV. r²SCAN's energies are single points at those structures, on a 6×6×6 mesh (interpolated from a coarser one) with that cutoff at 510 eV and a search for lower electronic and magnetic states, and are extrapolated from a smearing of 0.1 eV to none. PBEsol, RPBE and optB86b-vdW gave single points on the coarse mesh, with spin only where r²SCAN has moments and with those structures stretched to each one's own lattice, and take r²SCAN's correction for the mesh.", "definitions": "A solution energy is that of putting one guest atom in the crystal, and is positive where that costs energy. The guest comes from body-centred cubic Li. A removed host atom goes to a reservoir at either of two limits. Each is where the host meets that pure element (face-centred cubic Ni; face-centred cubic Al) or, if that comes first, where the other element's vacancies cost nothing. Each method has its own limits, which are named as in r²SCAN. These are outer bounds, which ignore antisites, the host's other compounds and any that the guest would form. A relaxation volume is by how much the defect would swell a free crystal, from the cell's pressure. The strain energy is roughly what that swelling would take off the solution energy, and hasn't been taken off. A route's highest saddle includes the making of any vacancy, and so is its activation energy in equilibrium, along its easiest direction. Routes and sites that aren't listed aren't compared, and may be lower.", "known_errors": "These solution energies haven't been checked against measurements. In compounds, activation energies were on average 51% off the measured ones, and 9 of 10 were too high. That misses our mark for the values. In tests, a final mesh 1.6 times as dense moved 9 solution energies by 0.03 eV on average (0.9% of their size, and 0.06 eV at most). Cells of twice the size moved 15 solution energies by 0.05 eV on average (1.4% of their size, and 0.19 eV at most). VASP in our DFT code's place moved 9 solution energies by 0.01 eV on average (0.3% of their size, and 0.03 eV at most).", "doubts": ["Some of these results are doubtful; see the notes after them."], "host": {"name": "NiAl", "structure": "CsCl type", "space_group": "Pm-3m (221)", "r²SCAN lattice constants, Å": [2.864, 2.864, 2.864], "r²SCAN bulk modulus, GPa": 176, "supercell": "108 sites, at least 12.15 Å from their images", "formation energy, eV per atom": {"r²SCAN": -0.67, "PBEsol": -0.67, "RPBE": -0.64, "optB86b-vdW": -0.66}, "r²SCAN mean Bader charges, e": {"Ni": -1.94, "Al": 1.94}, "r²SCAN chemical potentials, in eV from the pure elements'": {"Ni-rich": {"Ni": 0.0, "Al": -1.34}, "Al-rich (where Ni vacancies cost nothing)": {"Ni": -1.06, "Al": -0.29}}}, "sites": {"on the Ni site": {"solution energy, eV": {"against pure Ni": {"r²SCAN": 0.94, "PBEsol": 0.95, "RPBE": 0.9, "optB86b-vdW": 0.93}, "Ni-rich": {"r²SCAN": 0.94, "PBEsol": 0.95, "RPBE": 0.9, "optB86b-vdW": 0.93}, "Al-rich (where Ni vacancies cost nothing)": {"r²SCAN": -0.11, "PBEsol": -0.17, "RPBE": -0.14, "optB86b-vdW": -0.14}}, "agreement": "r²SCAN, PBEsol, RPBE and optB86b-vdW put its value against pure Ni from 0.90 to 0.95 eV, a spread of 5% of r²SCAN's value.", "in r²SCAN": {"guest's nearest atoms' distances, Å": {"Al": [2.52, 2.52, 2.52, 2.52, 2.52, 2.52, 2.52, 2.52], "Ni": [2.86, 2.86, 2.86, 2.86, 2.86, 2.86]}, "guest's Bader charge, e": 0.81, "guest's Bader volume, Å³": 2.8, "guest's moment, μB": 0.0, "relaxation volume, Å³": 2.5, "those distances in the perfect crystal, Å": {"Al": [2.48, 2.48, 2.48, 2.48, 2.48, 2.48, 2.48, 2.48], "Ni": [2.86, 2.86, 2.86, 2.86, 2.86, 2.86]}, "guest's distance from the site, Å": 0.0, "largest move of a host atom, Å": 0.04, "strain energy of the fixed cell, eV": 0.0, "atoms around the guest (x y z from it, Å)": "Al -1.45 1.45 -1.45; Al -1.45 -1.45 -1.45; Al 1.46 -1.45 -1.45; Al 1.45 1.45 1.45; Al 1.45 1.45 -1.45; Al -1.45 1.45 1.45; Al -1.45 -1.45 1.45; Al 1.45 -1.45 1.45; Ni -2.86 0.00 0.00; Ni 2.86 0.00 0.00; Ni 0.00 0.00 -2.86; Ni 0.00 2.86 0.00; Ni 0.00 0.00 2.86; Ni 0.00 -2.86 0.00"}}, "on the Al site": {"solution energy, eV": {"against pure Al": {"r²SCAN": 1.12, "PBEsol": 1.05, "RPBE": 0.92, "optB86b-vdW": 0.94}, "Ni-rich": {"r²SCAN": -0.23, "PBEsol": -0.29, "RPBE": -0.35, "optB86b-vdW": -0.37}, "Al-rich (where Ni vacancies cost nothing)": {"r²SCAN": 0.83, "PBEsol": 0.83, "RPBE": 0.69, "optB86b-vdW": 0.69}}, "agreement": "r²SCAN, PBEsol, RPBE and optB86b-vdW put its value against pure Al from 0.92 to 1.12 eV, a spread of 18% of r²SCAN's value.", "in r²SCAN": {"guest's nearest atoms' distances, Å": {"Ni": [2.51, 2.51, 2.51, 2.51, 2.51, 2.51, 2.51, 2.51], "Al": [2.83, 2.83, 2.83, 2.83, 2.83, 2.83]}, "guest's Bader charge, e": 0.83, "guest's Bader volume, Å³": 2.9, "guest's moment, μB": 0.0, "relaxation volume, Å³": -1.5, "those distances in the perfect crystal, Å": {"Ni": [2.48, 2.48, 2.48, 2.48, 2.48, 2.48, 2.48, 2.48], "Al": [2.86, 2.86, 2.86, 2.86, 2.86, 2.86]}, "guest's distance from the site, Å": 0.0, "largest move of a host atom, Å": 0.04, "strain energy of the fixed cell, eV": 0.0, "atoms around the guest (x y z from it, Å)": "Ni -1.45 1.45 1.45; Ni -1.45 -1.45 1.45; Ni 1.45 1.45 -1.45; Ni 1.45 -1.45 -1.45; Ni 1.45 -1.45 1.45; Ni -1.45 1.45 -1.45; Ni -1.45 -1.45 -1.45; Ni 1.45 1.45 1.45; Al 0.00 0.00 2.83; Al 0.00 0.00 -2.83; Al 2.83 0.00 0.00; Al -2.83 0.00 0.00; Al 0.00 -2.83 0.00; Al 0.00 2.83 0.00"}}}, "compared": {"Ni-rich": {"lowest of these sites": {"r²SCAN": "Al site", "PBEsol": "Al site", "RPBE": "Al site", "optB86b-vdW": "Al site"}, "each route's highest saddle over the guest on its lowest site, eV": {"by Ni vacancies": {"r²SCAN": 5.04, "PBEsol": 5.01, "RPBE": 4.7, "optB86b-vdW": 4.86}, "by Al vacancies": {"r²SCAN": 3.12, "PBEsol": 2.96, "RPBE": 2.61, "optB86b-vdW": 2.71}}, "lowest of these routes": {"r²SCAN": "by Al vacancies", "PBEsol": "by Al vacancies", "RPBE": "by Al vacancies", "optB86b-vdW": "by Al vacancies"}}, "Al-rich (where Ni vacancies cost nothing)": {"lowest of these sites": {"r²SCAN": "Ni site", "PBEsol": "Ni site", "RPBE": "Ni site", "optB86b-vdW": "Ni site"}, "each route's highest saddle over the guest on its lowest site, or in a pair with a vacancy where that lies lower, eV": {"by Ni vacancies": {"r²SCAN": 2.87, "PBEsol": 2.71, "RPBE": 2.46, "optB86b-vdW": 2.55}, "by Al vacancies": {"r²SCAN": 5.17, "PBEsol": 5.13, "RPBE": 4.54, "optB86b-vdW": 4.66}}, "such a pair's depth under the lowest site, with its vacancy paid for and with no clusters, eV": {"on Ni sites": {"r²SCAN": 0.06, "PBEsol": 0.06, "RPBE": 0.05, "optB86b-vdW": 0.06}}, "lowest of these routes": {"r²SCAN": "by Ni vacancies", "PBEsol": "by Ni vacancies", "RPBE": "by Ni vacancies", "optB86b-vdW": "by Ni vacancies"}}}, "notes_on_the_results": {"doubts": ["The route by Ni vacancies has doubts, which its own record lists.", "The route by Al vacancies has doubts, which its own record lists."]}, "run_times": ["r²SCAN relaxation of the perfect supercell, in our DFT code (108 atoms): 32 s on 16 vCPUs (AMD EPYC).", "r²SCAN single points at the full cutoff, on the fine mesh with a search for lower electronic states, and on the coarse mesh, in our DFT code, 3 runs (108 atoms): 1,017 to 1,746 s each on 16 vCPUs (AMD EPYC).", "single points in PBEsol, RPBE, optB86b-vdW, in our DFT code, 3 runs (108 atoms): 93 to 176 s each on 8 vCPUs (AMD EPYC).", "relaxations of a reference crystal or molecule in each functional, in our DFT code, 8 runs (1 to 4 atoms): 4 to 18 s each on 8 vCPUs (AMD EPYC).", "a search for single sites' forms with the learned potential PET-OMat-S 1.0, which only proposes structures, 2 runs (108 atoms): 36 to 38 s each on 4 vCPUs (AMD EPYC).", "r²SCAN relaxations of one site, in our DFT code, 2 runs (108 atoms): 41 to 53 s each on 8 vCPUs (AMD EPYC)."]}